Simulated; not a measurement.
{"formula": "CdZn2F6", "space_group": "C2/m", "property": "orbital make-up of the electronic states", "method": {"name": "r²SCAN, with Löwdin's projections of the states", "program": "our DFT code", "known_error": "In our tests on 61 crystals, our DFT code and VASP agreed within 0.05 eV on a centre and 1 point on a share nine times in ten, but another choice of orbitals often changes a share by 10 to 60% of itself, and typically moves a centre by 0.1 eV, or by 0.3 for an early metal's d and 0.7 for a metal's p."}, "notes": ["Our DFT code projects the states on free atoms' orbitals, made orthogonal by Löwdin's method, and our own script averages over energy, so counts and shares are approximate.", "A shell's centre is the mean energy of the middle 80% of its filled states, over all its element's atoms, and its marks are the means around their 10% and 90% points. Its count includes its share of the bonds, so a formally empty shell has one too.", "What a shell has below the lowest energy that is counted, as in the 2s bands of N, O and F, is left out, so its count can be short.", "In our tests against measurement (in arXiv:1505.05245 and arXiv:2007.11150), r²SCAN put the d states of Zn and Cd 1.6 to 3.2 eV too high.", "Energies are from the valence-band top, and states are counted down to −12 eV, or −17 for Cd 4d and Zn 3d. A shell may have gaps between its marks, so its centre is a mean and needn't be a level. Weight in a distant band can pull a mark far out, and the centre too.", "The shares of the highest filled and the lowest empty state are means over any states that are degenerate with them. Those within 0.3 eV can differ, since a flatter band nearby can outweigh that state.", "The remaining notes are on the crystal's structure and ground state.", "The gap of a halide in r²SCAN is typically 25 to 35% too narrow, by our tests."], "caution": "Some of these results are doubtful; see the notes after them.", "values": {"filled_shells": {"Cd 4d": {"electrons_per_atom": 10.0, "centre_eV": -5.38, "lower_mark_eV": -6.0, "upper_mark_eV": -3.2}, "Zn 3d": {"electrons_per_atom": 10.0, "centre_eV": -2.9, "lower_mark_eV": -4.6, "upper_mark_eV": -0.9}, "F 2p": {"electrons_per_atom": 5.8, "centre_eV": -2.67, "lower_mark_eV": -5.1, "upper_mark_eV": -0.8}}, "shares_within_0.3_eV_of_the_valence_band_top_percent": {"F 2p": 59, "Zn 3d": 39, "Cd 4d": 1, "the rest": 1}, "shares_within_0.3_eV_of_the_conduction_band_bottom_percent": {"F 2p": 3, "the rest": 97}, "shares_of_the_highest_filled_state_percent": {"F 2p": 61, "Zn 3d": 37, "Cd 4d": 1, "the rest": 1}, "shares_of_the_lowest_empty_state_percent": {"F 2p": 1, "the rest": 99}}, "structure": {"cell": {"a": 10.231, "b": 3.825, "c": 6.979, "beta": 119.01}, "sites": [["Cd", "2a", 0, 0, 0], ["Zn", "4i", 0.1748, 0, 0.6106], ["F", "4i", 0.014, 0, 0.6938], ["F", "4i", 0.2872, 0, 0.4111], ["F", "4i", 0.3538, 0, 0.9029]], "relaxed_in": "r²SCAN", "starting_structure": "a calculated one from the Alexandria database"}, "ground_state": {"method": "r²SCAN", "program": "our DFT code", "energy_above_hull_meV_per_atom": 39, "magnetic_order": "none"}, "notes_on_the_results": {"notes": ["The rest of the states lies in shells that aren't named, such as most elements' outer s, or in no orbital, as between the atoms. At the conduction-band bottom it is so large that the named shells are a poor description. Most metals' empty p shells aren't projected on, so their neighbours' counts and shares take in part of that weight."]}, "run_times": {"this_property": ["Our DFT code, r²SCAN single point with density of states (9 atoms, 8×8×8 k-mesh, 17×17×17 k-mesh for the density of states): 34 s on 16 vCPUs (Intel Xeon)."]}}